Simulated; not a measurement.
{"formula": "RbAgPuTe3", "space_group": "Cmcm", "property": "magnetic ordering temperature, exchange couplings and magnons", "method": {"name": "r²SCAN+rVV10 fit to collinear orders' energies, with a classical Monte Carlo", "program": "The DFT code and UppASD 6.0.2", "known_error": "Our tests had too few crystals with such spins to give its error."}, "notes": ["The couplings are from the energies of collinear orders, with the relaxed crystal held. 12 runs were made, in cells of up to 24 atoms. The k-meshes have 24 to 81 points.", "The Curie–Weiss temperature is much rougher than an ordering temperature, and can have the wrong sign where couplings compete.", "With the same couplings, quantum spins S would have mean-field and Curie–Weiss temperatures (S + 1)/S times as large as these classical ones.", "The remaining notes are on the crystal's structure and ground state.", "A partly filled 5f shell has several states in r²SCAN, and a calculation can end in one that is up to 0.1 eV per atom above the lowest, with another gap and another ranking of the magnetic orders.", "The ground state's band edges weren't searched for again with spin–orbit coupling, so its gap with that may be too wide. The ground state's two gaps alone don't show whether spin–orbit coupling has inverted the bands.", "r²SCAN+rVV10 can choose the wrong magnetic order, or give one to a crystal that really has none."], "caution": "Some of these results are doubtful; see the notes after them.", "structure": {"cell": {"a": 4.5, "b": 15.669, "c": 11.501}, "sites": [["Rb", "4c", 0, 0.2481, 0.25], ["Ag", "4c", 0, 0.5386, 0.25], ["Pu", "4a", 0, 0, 0], ["Te", "4c", 0, 0.9312, 0.25], ["Te", "8f", 0, 0.37, 0.5449]], "relaxed_in": "r²SCAN+rVV10", "starting_structure": "a calculated one from the Open Quantum Materials Database"}, "values": {"neel_temperature_K": null}, "ground_state": {"method": "r²SCAN+rVV10", "program": "dft", "energy_above_hull_meV_per_atom": 10, "magnetic_order": "antiferromagnetic"}, "notes_on_the_results": {"notes": ["Because of the f moments of Pu, none of the figures below is given as a value.", "They are fitted to E = −Σ J e·e over pairs of unit vectors, so a positive J favours parallel spins. There are 4 couplings, out to 8.2 Å, which take in those of longer bonds. Of the couplings, 1 is too small to tell from none, and taken as none. The model lacks a coupling between spins two steps apart along a row of neighbours, at 9.0 Å, which no order in a merely doubled cell can show. The fit misses the energies by 0.56 meV per spin, where those energies span 16 meV per spin. So large a misfit could hide weak couplings that matter, so the results are rough. The spins are Pu 4.0 μB, by the orders' net moments. Spin–orbit coupling is left out, and the functional describes the f moments of Pu badly, so what follows may be far from the truth.", "The chief couplings in meV, each with the first atom's number of such neighbours and how their spins lie: Pu–Pu +2.28 (2 at 4.50 Å, parallel), +4.03 (2 at 5.75 Å, parallel), −1.26 (4 at 8.15 Å, opposed).", "All of one atom's couplings add up to: Pu +17.7 meV. In such a sum each counts as positive where it favours this order. In the model, parallel spins lie 5.0 meV per spin above this order, with the structure held.", "In the model this order is stable against every small turn, so no spiral, canting or other order lies lower. But the coupling that the model lacks, two steps along a row, can turn such an order into a spiral, and usually lowers the ordering temperature. So a spiral isn't ruled out for the crystal.", "In a classical Monte Carlo (UppASD) it orders at 50 K, against 68 K in mean field. The Curie–Weiss temperature is +29 K for these classical spins.", "Magnons, by UppASD's linear spin-wave theory without anisotropy: their band is 15 meV wide, and long waves travel at 3.0 km/s in the fastest direction and 1.8 in the slowest.", "The remaining notes are on the crystal's structure and ground state.", "The ground state's moments on plutonium are the spins alone, without the orbital moments that spin–orbit coupling brings. The real moments on plutonium, and their order, may be quite different, or they may vanish.", "In r²SCAN+rVV10, a gap as narrow as this crystal's is often half the real one, or less."]}, "run_times": {"this_property": ["r²SCAN+rVV10 single point, 12 runs (spin-polarised): from 87 s (12 atoms, 81 k-points) to 20 min (24 atoms, 24 k-points) on 16 vCPUs (Intel Xeon), summing to 61 min.", "UppASD, classical Heisenberg Monte Carlo temperature scan with the model's ground state and spin waves (4 spins and 16 couplings per cell, supercells of some thousands of spins): 17 s on 16 vCPUs (Intel Xeon).", "Together these used 16 vCPU-hours."]}}